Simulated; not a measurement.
{"guest": "Ag", "face": "tetragonal MoSi₂(110)", "about": "Ag in place of Si, from the face inwards. That bears on whether it gathers at the face of a growing film of MoSi2, or is buried in it. The face was cut from the crystal with a = 3.22, c = 7.87 Å, with Mo and Si outermost.", "method": "Plane-wave PAW DFT in VASP 6.6.1, with its usual datasets at 450 eV. rev-vdW-DF2 made the structures, from the proposals of the learned potential PET-MAD. RPBE, BEEF-vdW and r²SCAN+rVV10 are single points on those, with all lengths scaled to each one's own lattice. The face is an ideal one, in a small cell with no other defect, and energies are electronic unless they say otherwise. The slab is Mo18Si36, 11.4 Å thick with its lowest 18 atoms held, in a cell of 0.54 nm² by 24.9 Å. Its k-mesh is 3×3 for structures and 5×5 for energies, which are extrapolated from a Gaussian smearing of 0.2 eV, and have a dipole correction. The slab's runs have no spin, and each state was tested for a magnet from one start in rev-vdW-DF2. Against rev-vdW-DF2's, lengths are +0.5% in RPBE, +0.0% in BEEF-vdW, -0.5% in r²SCAN+rVV10. The guest is counted from solid Ag, and the atom that it replaces from solid Si, which needn't be in equilibrium with this compound.", "search": "One Si atom was replaced in each of 3 of its planes. At each site, PET-MAD relaxed 32 starts up to 1.5 Å off the site, and DFT the lowest one or two that stayed within 2.4 Å of it and left the other atoms on theirs. Any structure in which whole planes of the film had slid was set aside, even if lower, since these values are for the unfaulted film. The guest may be lower between the atoms, on top of the face, or where a neighbour has filled the site, none of which is sought here, and nor is any barrier.", "known_errors": ["Our check against measurements, mostly quoted ones, had only lone atoms in pure metals, with no halogen and only two on a lattice site. It added the interstitials' zero-point energies. For the deepest H's energy against the enthalpy of solution in the bulk, in 14 cases (H), rev-vdW-DF2 was off by a mean 0.11 eV (24% of their mean size), and by 21% in the changes between them, which met our mark. The first figure is 42% in RPBE, 52% in BEEF-vdW and 23% in r²SCAN+rVV10. For the face's state against the deepest, beside the enthalpy of segregation, in 15 cases (C, S, Si and H), rev-vdW-DF2 was off by a mean 0.29 eV (23% of their mean size), and by 56% in the changes between them, which missed our mark. The first figure is 25% in RPBE, 25% in BEEF-vdW and 30% in r²SCAN+rVV10. Those on a lattice site were off by 0.70 eV (50%) and 0.75 eV (79%), against measurements that we had marked beforehand as weak.", "In random samples, the differences between a case's states and tops moved by a mean 0.01 eV (1% of their mean size) and at most 0.10 eV, in 174 cases, with two more k-points each way in rev-vdW-DF2. Lone atoms' formation energies then moved by a mean 0.01 eV (1% of their mean size) and at most 0.14 eV, in 171 cases. The Bader charges' grid wasn't tested.", "Our DFT code, a second code with its own datasets, differed on the energies between states and tops by a mean 0.02 eV (1% of their mean size) and at most 0.14 eV, in 122 cases, and in r²SCAN+rVV10 by a mean 0.02 eV (1% of their mean size) and at most 0.15 eV, in 122 cases. It didn't repeat the formation energies.", "On lattice sites, a larger slab moved those differences in rev-vdW-DF2 by a mean 0.11 eV (13% of their mean size) and at most 0.53 eV, in 18 cases, and the formation energies by a mean 0.09 eV (5% of their mean size) and at most 0.59 eV, in 20 cases.", "Between the atoms, a larger slab moved those differences in rev-vdW-DF2 by a mean 0.08 eV (4% of their mean size) and at most 0.37 eV, in 9 cases, and the formation energies by a mean 0.05 eV (4% of their mean size) and at most 0.20 eV, in 9 cases.", "With three times the starts, on the same potential, 1 of 119 states and 1 of 15 tops were new or over 0.05 eV lower."], "sites": [{"site_under_the_outermost_atoms_Å": 0.0, "the_guest_lies": "in the site", "formation_energy_eV": {"rev-vdW-DF2": 0.63, "RPBE": 0.59, "BEEF-vdW": 0.63, "r²SCAN+rVV10": 0.77, "range": "0.18 eV, 27% of their mean size", "signs": "agree"}, "energy_over_that_at_4.5_Å_eV": {"rev-vdW-DF2": -2.39, "RPBE": -2.53, "BEEF-vdW": -2.67, "r²SCAN+rVV10": -2.59, "range": "0.28 eV, 11% of their mean size", "signs": "agree"}, "in_rev-vdW-DF2": {"move_off_the_site_Å": 0.61, "height_over_the_clean_face's_outermost_atoms_Å": 0.61, "nearest_neighbours_Å": {"Si": [2.66, 2.7, 2.7, 3.1], "Mo": [2.78, 2.78, 2.78, 3.25]}, "bader_charge_e": -0.23, "largest_move_of_a_film_atom_Å": 0.08, "it_and_its_neighbours_Å": "Ag 0.00 0.00 0.61; Si 1.29 -2.24 -0.05; Si 1.31 2.28 -0.03; Si -2.62 0.01 -0.03; Mo -1.34 2.33 -0.09; Mo 2.69 0.00 -0.08; Mo -1.35 -2.33 -0.08; Si -0.65 1.13 -2.20; Mo 0.67 -1.17 -2.34"}}, {"site_under_the_outermost_atoms_Å": 2.3, "the_guest_lies": "in the site", "formation_energy_eV": {"rev-vdW-DF2": 3.05, "RPBE": 3.15, "BEEF-vdW": 3.3, "r²SCAN+rVV10": 3.39, "range": "0.34 eV, 11% of their mean size", "signs": "agree"}, "energy_over_that_at_4.5_Å_eV": {"rev-vdW-DF2": 0.03, "RPBE": 0.03, "BEEF-vdW": 0.0, "r²SCAN+rVV10": 0.03, "range": "0.03 eV, of values near zero", "signs": "too near zero to tell"}, "in_rev-vdW-DF2": {"move_off_the_site_Å": 0.1, "height_over_the_clean_face's_outermost_atoms_Å": -2.17, "nearest_neighbours_Å": {"Si": [2.56, 2.58, 2.6, 2.6, 2.66, 3.1, 3.1], "Mo": [2.72, 2.74, 2.74, 2.74, 2.82]}, "bader_charge_e": -0.43, "largest_move_of_a_film_atom_Å": 0.27, "it_and_its_neighbours_Å": "Ag 0.00 0.00 -2.17; Si -0.66 1.14 0.02; Si 1.29 -2.23 -2.21; Si -2.60 -0.01 -2.26; Si 1.31 2.24 -2.26; Si -0.64 1.11 -4.50; Mo -1.36 2.35 -2.29; Mo -1.34 -2.39 -2.29; Mo 2.74 -0.03 -2.29; Mo 0.74 -1.28 0.14; Mo 0.69 -1.19 -4.63; Si -1.87 -1.20 -0.02; Si 1.98 1.02 -0.02"}}, {"site_under_the_outermost_atoms_Å": 4.5, "the_guest_lies": "in the site", "formation_energy_eV": {"rev-vdW-DF2": 3.02, "RPBE": 3.12, "BEEF-vdW": 3.3, "r²SCAN+rVV10": 3.36, "range": "0.34 eV, 11% of their mean size", "signs": "agree"}, "in_rev-vdW-DF2": {"move_off_the_site_Å": 0.06, "height_over_the_clean_face's_outermost_atoms_Å": -4.53, "nearest_neighbours_Å": {"Si": [2.58, 2.58, 2.59, 2.6, 2.63], "Mo": [2.71, 2.75, 2.75, 2.76, 2.77]}, "bader_charge_e": -0.42, "largest_move_of_a_film_atom_Å": 0.16, "it_and_its_neighbours_Å": "Ag 0.00 0.00 -4.53; Si 1.31 2.22 -4.53; Si -2.58 -0.02 -4.53; Si 1.30 -2.25 -4.52; Si -0.64 1.11 -6.79; Si -0.65 1.12 -2.24; Mo -1.36 2.35 -4.53; Mo 2.75 -0.02 -4.53; Mo -1.35 -2.39 -4.53; Mo 0.69 -1.21 -2.15; Mo 0.70 -1.21 -6.92"}}], "doubts": ["Some of these results are doubtful; see the notes after them."], "notes_on_the_results": {"doubts": ["The state at 4.5 Å may be a magnet, as its test with spin gave no usable energy."]}, "run_times": ["rev-vdW-DF2 single points on a crystal at several volumes in VASP, 3 runs (1 to 3 atoms): 347 to 444 s each on 16 vCPUs (AMD EPYC).", "RPBE single points on a crystal at several volumes in VASP, 3 runs (1 to 3 atoms): 23 to 72 s each on 16 vCPUs (AMD EPYC).", "BEEF-vdW single points on a crystal at several volumes in VASP, 3 runs (1 to 3 atoms): 395 to 454 s each on 16 vCPUs (AMD EPYC).", "r²SCAN+rVV10 single points on a crystal at several volumes in VASP, 3 runs (1 to 3 atoms): 118 to 568 s each on 16 vCPUs (AMD EPYC).", "a search with the learned potential PET-MAD, 4 runs (54 atoms): 50 to 91 s each on 16 vCPUs (AMD EPYC).", "rev-vdW-DF2 relaxation of a slab in VASP, with the learned potential PET-MAD choosing the steps, 5 runs (54 atoms): 318 to 576 s each on 16 vCPUs (AMD EPYC, Intel Xeon).", "rev-vdW-DF2 single point on a slab in VASP, with Bader's charges by critic2, 4 runs (54 atoms): 411 to 669 s each on 16 vCPUs (AMD EPYC).", "RPBE, BEEF-vdW and r²SCAN+rVV10 single points on a slab in VASP, 4 runs (54 atoms): 1,552 to 3,567 s each on 16 vCPUs (AMD EPYC, Intel Xeon).", "rev-vdW-DF2 test for spin in VASP, 4 runs (54 atoms): 1,587 to 5,185 s each on 16 vCPUs (AMD EPYC, Intel Xeon)."]}